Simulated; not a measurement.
{"material": "amorphous Ge₀.₇Hf₀.₃O₂ on monolayer MoTe₂", "family": "amorphous insulators on monolayer channels", "design": {"channel": "MoTe2", "host": "Ge", "guest": "Hf", "share": 0.3, "nitrogen": 0}, "what": "one periodic stack of amorphous Ge₀.₇Hf₀.₃O₂ and monolayer MoTe₂, with two interfaces", "formula": "Hf15Mo12Ge35H8O104Te24", "method": "A stack is periodic, with one perfect trigonal prismatic sheet of 12 formula units between the two faces of a film of the insulator. The film was melted and quenched alone by the learned potential PET-MAD, with every mass set to 25 u, and four hydrogens on each face, which extra anions balance (two H₂O in an oxide). Restraints kept it within 21 Å, the anions apart, and each hydrogen on an anion near its face. That potential, with D3's dispersion, laid the sheet on the film and set the stack's height. Then r²SCAN+rVV10 relaxed its atoms for up to about eight steps at Γ, and r²SCAN at one other k-point lined up the sheet and the film's middle by the potentials at their atoms. The insulator's edges are medians over 6 cells of the glass alone, which PET-MAD quenched and r²SCAN relaxed. They are from PBE0 with 1/ε∞ of exact exchange, in one snapshot of PET-MAD's zero-point and 300 K vibrations. The sheet is cut from the 2H crystal, as r²SCAN+rVV10 relaxes that. Its edges are the free sheet's in HSE06, each moved as spin–orbit coupling moves r²SCAN's. The code is our DFT code, but for the crystal, the spin–orbit shifts and the glass's ε∞, which are VASP's.", "check_against_measurements": {"summary": "This method failed its check, against 20 barriers for holes by photoemission on MoS₂ and WS₂ of one or more layers. A change of insulator was 1.31 eV off (root mean square), where 0.5 was allowed and predicting no change gives 1.28. The values were 1.0 eV off, and the worst, one each of TiO₂ and ZnO, 2.5 eV. Three changes of channel on silica were 0.95 eV off, against 0.57. Six conduction edges by internal photoemission were from 0.4 eV too low to 1.4 eV too high. These figures are from before hydrogen was tethered to the anions in the melt. The channel's gap, which the barrier for electrons subtracts, is unchecked, as are the density, the permittivity and the bonds.", "properties": {}}, "caveats": ["The barriers rest on the dipoles of the film's faces, which the potential and the assumed amount of hydrogen set, and the standard errors leave that out. The potential feels no long-range field, and nothing keeps a film unpolarised. So a stack's barriers are for the film's middle, between faces whose own can differ by 2 eV. An insulator that is grown on a sheet may meet it quite differently, and its screening of the sheet's gap isn't included.", "A stack has a gap if r²SCAN gives it over 0.3 eV at its one k-point. The others are averaged in, and the mean is unsound if they are the majority.", "By our own rule, a cell is partly crystallised if its cations' strongest Bragg peak is over half a perfect crystal's. Glassy ones have 0.15 to 0.4 of it, and some lie between.", "The hybrid's gaps of these glasses can miss those of real films by about 2 eV either way. Silica's is 9.9 eV against a measured 8.9 (Afanas'ev and Stesmans, 2000).", "The quick quench leaves defects in some films, such as molecules of water, or silicon with under four anions."], "this_stack": {"electron_barrier_ev": 0.228, "hole_barrier_ev": 4.982, "r2scan_gap_at_one_k_point_ev": 0.156}, "mean_of_all_stacks": {"electron_barrier_ev": 0.356, "hole_barrier_ev": 4.856, "percent_with_a_gap": 93.75}, "partly_crystallised": false, "strongest_bragg_peak_of_the_cations": 0.171, "closest_pair_across_without_hydrogen": {"atoms": "Te–O", "angstrom": 3.03}, "hydrogens_on_no_anion": 0, "oxygens_with_two_or_more_hydrogens": 0, "quench_ps": 14.4, "structure_from_learned_potential": {"lattice_angstrom": [[12.271, 0.0, 0.0], [-6.135, 10.627, 0.0], [0.0, 0.0, 28.47]], "sites_fractional": [["Mo", 0.1365, 0.6692, 0.0603], ["Te", 0.8017, 0.3367, 0.9976], ["Te", 0.8041, 0.3377, 0.1242], ["Mo", 0.3026, 0.0027, 0.0592], ["Te", 0.9698, 0.6686, 0.9976], ["Te", 0.9704, 0.6709, 0.1236], ["Mo", 0.1353, 0.1704, 0.059], ["Te", 0.801, 0.8351, 0.997], ["Te", 0.8037, 0.8371, 0.1235], ["Mo", 0.3024, 0.5029, 0.0601], ["Te", 0.9676, 0.1692, 0.9962], ["Te", 0.9697, 0.1699, 0.1229], ["Mo", 0.4689, 0.8364, 0.0604], ["Te", 0.136, 0.5025, 0.9968], ["Te", 0.1364, 0.5031, 0.1236], ["Mo", 0.4671, 0.3356, 0.0607], ["Te", 0.1352, 0.0023, 0.9957], ["Te", 0.1356, 0.0038, 0.1213], ["Mo", 0.6351, 0.6703, 0.0613], ["Te", 0.3028, 0.3369, 0.9964], ["Te", 0.3005, 0.3356, 0.1234], ["Mo", 0.8026, 0.0033, 0.0601], ["Te", 0.4701, 0.6702, 0.9969], ["Te", 0.4676, 0.6695, 0.1236], ["Mo", 0.6368, 0.172, 0.0611], ["Te", 0.3026, 0.8351, 0.9966], ["Te", 0.3025, 0.8367, 0.1231], ["Mo", 0.8028, 0.5033, 0.0611], ["Te", 0.4702, 0.1704, 0.9968], ["Te", 0.4687, 0.1694, 0.1226], ["Mo", 0.9688, 0.8359, 0.0595], ["Te", 0.6333, 0.5026, 0.9994], ["Te", 0.6349, 0.5023, 0.1242], ["Mo", 0.9694, 0.3367, 0.0603], ["Te", 0.6351, 0.0059, 0.9985], ["Te", 0.6362, 0.0032, 0.1235], ["O", 0.8685, 0.9444, 0.5032], ["O", 0.1464, 0.5718, 0.7759], ["O", 0.3634, 0.3766, 0.4575], ["O", 0.9023, 0.1641, 0.5473], ["Hf", 0.6539, 0.7765, 0.7994], ["O", 0.6689, 0.2771, 0.4278], ["Ge", 0.0404, 0.1229, 0.7377], ["O", 0.8096, 0.4671, 0.3604], ["O", 0.8461, 0.1736, 0.8844], ["O", 0.2999, 0.0561, 0.7857], ["O", 0.1905, 0.6145, 0.3498], ["Ge", 0.2238, 0.6291, 0.2892], ["O", 0.9468, 0.6443, 0.7195], ["O", 0.4149, 0.98, 0.3543], ["Hf", 0.1498, 0.9871, 0.8353], ["O", 0.0949, 0.5803, 0.2532], ["Ge", 0.3986, 0.2117, 0.7671], ["O", 0.0191, 0.0257, 0.5823], ["O", 0.1611, 0.8641, 0.3443], ["Ge", 0.9256, 0.8798, 0.464], ["O", 0.0712, 0.8872, 0.4688], ["Hf", 0.6975, 0.7706, 0.3364], ["O", 0.3174, 0.9836, 0.4294], ["Ge", 0.7333, 0.0647, 0.314], ["O", 0.3164, 0.137, 0.6229], ["O", 0.9038, 0.3329, 0.8024], ["O", 0.3504, 0.3133, 0.7856], ["O", 0.1074, 0.8212, 0.7912], ["O", 0.2603, 0.1314, 0.4994], ["O", 0.3877, 0.5621, 0.3655], ["O", 0.5873, 0.9211, 0.3184], ["O", 0.5177, 0.6594, 0.7505], ["O", 0.1549, 0.4158, 0.6945], ["Ge", 0.4519, 0.925, 0.3015], ["O", 0.1201, 0.3103, 0.6019], ["O", 0.5032, 0.1888, 0.5535], ["O", 0.4203, 0.9579, 0.6472], ["O", 0.4835, 0.4097, 0.5475], ["Ge", 0.2972, 0.8153, 0.667], ["Ge", 0.7332, 0.0498, 0.7192], ["O", 0.3644, 0.4539, 0.8676], ["O", 0.9406, 0.4462, 0.8933], ["O", 0.5911, 0.0568, 0.8579], ["Ge", 0.8484, 0.4923, 0.701], ["O", 0.2942, 0.5414, 0.2726], ["Hf", 0.123, 0.0123, 0.6301], ["Ge", 0.8844, 0.0162, 0.5587], ["O", 0.3315, 0.5179, 0.5289], ["O", 0.5233, 0.7484, 0.8454], ["Ge", 0.4118, 0.2781, 0.6544], ["Hf", 0.2642, 0.0428, 0.3604], ["O", 0.5183, 0.7699, 0.6497], ["O", 0.3457, 0.3756, 0.6531], ["O", 0.6986, 0.4611, 0.269], ["O", 0.7502, 0.9592, 0.8179], ["O", 0.9812, 0.863, 0.8624], ["O", 0.2156, 0.5172, 0.4392], ["O", 0.1861, 0.9026, 0.602], ["O", 0.096, 0.2623, 0.7717], ["O", 0.1026, 0.0396, 0.3261], ["O", 0.6444, 0.7388, 0.401], ["Ge", 0.9658, 0.156, 0.4295], ["Ge", 0.5011, 0.7544, 0.7101], ["O", 0.6871, 0.9227, 0.9113], ["Hf", 0.3922, 0.0258, 0.5833], ["O", 0.3804, 0.7718, 0.4154], ["O", 0.1932, 0.8268, 0.7062], ["O", 0.8277, 0.7222, 0.4522], ["O", 0.7428, 0.926, 0.5859], ["O", 0.981, 0.6205, 0.5659], ["O", 0.2892, 0.9885, 0.873], ["Ge", 0.4387, 0.4792, 0.5053], ["Hf", 0.0002, 0.819, 0.7351], ["O", 0.5074, 0.964, 0.5658], ["Hf", 0.0323, 0.845, 0.3012], ["O", 0.8134, 0.9816, 0.3257], ["O", 0.9993, 0.1792, 0.3691], ["O", 0.5577, 0.6923, 0.291], ["O", 0.8946, 0.8471, 0.3387], ["O", 0.3686, 0.8619, 0.8029], ["O", 0.9344, 0.9891, 0.4173], ["O", 0.5082, 0.0501, 0.2618], ["O", 0.6938, 0.1344, 0.756], ["O", 0.5605, 0.3544, 0.6295], ["Ge", 0.7171, 0.0299, 0.8647], ["Hf", 0.718, 0.2944, 0.7816], ["O", 0.2213, 0.6739, 0.5154], ["O", 0.8988, 0.611, 0.829], ["Ge", 0.8648, 0.7353, 0.8321], ["Ge", 0.542, 0.3692, 0.2884], ["O", 0.7157, 0.4143, 0.7367], ["Ge", 0.2318, 0.9837, 0.4814], ["O", 0.0931, 0.2177, 0.4675], ["Ge", 0.4075, 0.1119, 0.2491], ["Ge", 0.421, 0.5536, 0.3051], ["O", 0.8372, 0.1706, 0.4459], ["Hf", 0.4291, 0.026, 0.8308], ["O", 0.7359, 0.1697, 0.3552], ["O", 0.732, 0.4265, 0.551], ["O", 0.7797, 0.132, 0.2589], ["O", 0.2302, 0.7076, 0.621], ["O", 0.126, 0.1649, 0.6811], ["O", 0.8152, 0.5026, 0.6425], ["O", 0.3353, 0.1152, 0.3005], ["O", 0.5683, 0.6189, 0.4858], ["Hf", 0.2178, 0.7541, 0.7682], ["Hf", 0.159, 0.7416, 0.5651], ["O", 0.0661, 0.4104, 0.5182], ["Ge", 0.798, 0.555, 0.3138], ["Ge", 0.7058, 0.16, 0.416], ["O", 0.8439, 0.7789, 0.7734], ["Ge", 0.0041, 0.3159, 0.5679], ["O", 0.5758, 0.016, 0.4339], ["O", 0.6409, 0.888, 0.735], ["O", 0.2313, 0.1475, 0.405], ["O", 0.3306, 0.7913, 0.2776], ["Ge", 0.574, 0.3461, 0.5683], ["O", 0.7083, 0.6165, 0.3366], ["Ge", 0.6641, 0.3884, 0.39], ["O", 0.9135, 0.368, 0.5971], ["Hf", 0.5997, 0.932, 0.6147], ["O", 0.0057, 0.9015, 0.6758], ["O", 0.8931, 0.0937, 0.7189], ["Ge", 0.2939, 0.6157, 0.3926], ["O", 0.3028, 0.0185, 0.2065], ["O", 0.9426, 0.6599, 0.2909], ["O", 0.1003, 0.3586, 0.8595], ["O", 0.915, 0.397, 0.7117], ["Ge", 0.1855, 0.3253, 0.6578], ["O", 0.1718, 0.1486, 0.8583], ["O", 0.5461, 0.3119, 0.346], ["Ge", 0.8337, 0.4897, 0.8706], ["O", 0.7152, 0.3546, 0.8464], ["Hf", 0.0507, 0.4043, 0.7504], ["Ge", 0.2396, 0.2245, 0.4566], ["O", 0.4291, 0.2214, 0.7077], ["O", 0.4343, 0.4228, 0.2908], ["Ge", 0.9666, 0.0222, 0.3526], ["O", 0.778, 0.5508, 0.9146], ["O", 0.0632, 0.0114, 0.766], ["O", 0.7092, 0.6864, 0.8475], ["Ge", 0.8632, 0.4778, 0.5884], ["O", 0.4993, 0.2713, 0.238], ["Ge", 0.6654, 0.6369, 0.4386], ["O", 0.5258, 0.2043, 0.7945], ["O", 0.6943, 0.0617, 0.6616], ["O", 0.069, 0.9044, 0.2354], ["O", 0.6293, 0.4824, 0.4257], ["Ge", 0.9467, 0.324, 0.8615], ["O", 0.3543, 0.7555, 0.7141], ["Ge", 0.2128, 0.5339, 0.501], ["Ge", 0.4237, 0.928, 0.4124], ["O", 0.2812, 0.9189, 0.5241], ["Hf", 0.2246, 0.3123, 0.8329], ["H", 0.0431, 0.9528, 0.2168], ["H", 0.7215, 0.1578, 0.2478], ["H", 0.0345, 0.6023, 0.2661], ["H", 0.2152, 0.9722, 0.2186], ["H", 0.6253, 0.8415, 0.898], ["H", 0.4494, 0.4743, 0.8609], ["H", 0.4507, 0.6662, 0.8505], ["H", 0.7286, 0.5831, 0.8992]]}, "structure_after_r2scan": {"lattice_angstrom": [[12.271, 0.0, 0.0], [-6.135, 10.627, 0.0], [0.0, 0.0, 28.47]], "sites_fractional": [["Mo", 0.1394, 0.7124, 0.0617], ["Te", 0.805, 0.3775, 0.9999], ["Te", 0.8066, 0.3788, 0.1269], ["Mo", 0.3084, 0.0429, 0.0615], ["Te", 0.972, 0.71, 0.9986], ["Te", 0.9735, 0.7109, 0.1255], ["Mo", 0.1388, 0.2155, 0.0617], ["Te", 0.8048, 0.8776, 0.9984], ["Te", 0.807, 0.8788, 0.1262], ["Mo", 0.3088, 0.5445, 0.0625], ["Te", 0.9719, 0.2119, 0.9982], ["Te", 0.9728, 0.2114, 0.1261], ["Mo", 0.4709, 0.8753, 0.0618], ["Te", 0.1393, 0.5429, 0.9997], ["Te", 0.1396, 0.5447, 0.1247], ["Mo", 0.4673, 0.374, 0.0632], ["Te", 0.1385, 0.0443, 0.9992], ["Te", 0.139, 0.0455, 0.1222], ["Mo", 0.6385, 0.715, 0.0632], ["Te", 0.3062, 0.3784, 0.9983], ["Te", 0.304, 0.3775, 0.1265], ["Mo", 0.8091, 0.0452, 0.0624], ["Te", 0.4731, 0.711, 0.9984], ["Te", 0.4717, 0.7118, 0.1263], ["Mo", 0.6393, 0.2151, 0.0635], ["Te", 0.3063, 0.8766, 0.9976], ["Te", 0.306, 0.8755, 0.1246], ["Mo", 0.8075, 0.5444, 0.0629], ["Te", 0.4733, 0.212, 0.9988], ["Te", 0.4702, 0.2088, 0.1258], ["Mo", 0.9689, 0.8742, 0.0618], ["Te", 0.6362, 0.5445, 0.0021], ["Te", 0.6377, 0.5442, 0.1253], ["Mo", 0.97, 0.3751, 0.0628], ["Te", 0.6403, 0.0484, 0.0007], ["Te", 0.6391, 0.0444, 0.1248], ["O", 0.8848, 0.9568, 0.4975], ["O", 0.157, 0.5715, 0.7755], ["O", 0.3645, 0.3446, 0.4557], ["O", 0.8978, 0.1482, 0.553], ["Hf", 0.6578, 0.7718, 0.8002], ["O", 0.6757, 0.27, 0.4357], ["Ge", 0.0358, 0.1049, 0.7351], ["O", 0.8036, 0.4684, 0.3692], ["O", 0.8586, 0.1748, 0.8794], ["O", 0.3006, 0.0431, 0.7818], ["O", 0.198, 0.6139, 0.3579], ["Ge", 0.2178, 0.613, 0.2967], ["O", 0.94, 0.6339, 0.7181], ["O", 0.4106, 0.957, 0.3559], ["Hf", 0.15, 0.98, 0.834], ["O", 0.0823, 0.5698, 0.2656], ["Ge", 0.3922, 0.1994, 0.7606], ["O", 0.0046, 0.9959, 0.5826], ["O", 0.1656, 0.8566, 0.3316], ["Ge", 0.9169, 0.867, 0.4598], ["O", 0.0583, 0.863, 0.4631], ["Hf", 0.6889, 0.791, 0.3337], ["O", 0.3079, 0.9634, 0.4289], ["Ge", 0.7301, 0.0724, 0.3128], ["O", 0.3135, 0.1216, 0.6201], ["O", 0.9045, 0.335, 0.7995], ["O", 0.3261, 0.2903, 0.7713], ["O", 0.1096, 0.8117, 0.7915], ["O", 0.2406, 0.1014, 0.5014], ["O", 0.4001, 0.565, 0.3708], ["O", 0.5929, 0.9143, 0.3165], ["O", 0.5303, 0.6563, 0.7483], ["O", 0.1715, 0.4075, 0.6979], ["Ge", 0.4469, 0.9055, 0.3025], ["O", 0.1247, 0.291, 0.6046], ["O", 0.4861, 0.1747, 0.5465], ["O", 0.4186, 0.9446, 0.6428], ["O", 0.5384, 0.4352, 0.5347], ["Ge", 0.2988, 0.8068, 0.6676], ["Ge", 0.7395, 0.0408, 0.7122], ["O", 0.3703, 0.4471, 0.8555], ["O", 0.9532, 0.4483, 0.8908], ["O", 0.6225, 0.0933, 0.8349], ["Ge", 0.8527, 0.4777, 0.7021], ["O", 0.2802, 0.517, 0.2817], ["Hf", 0.1195, 0.9968, 0.6291], ["Ge", 0.8778, 0.9975, 0.5569], ["O", 0.341, 0.4895, 0.5281], ["O", 0.5192, 0.7358, 0.8444], ["Ge", 0.4148, 0.263, 0.6504], ["Hf", 0.258, 0.0236, 0.36], ["O", 0.5181, 0.7592, 0.6484], ["O", 0.3522, 0.3628, 0.6514], ["O", 0.6777, 0.4789, 0.2833], ["O", 0.7566, 0.9549, 0.8165], ["O", 0.9835, 0.8597, 0.8617], ["O", 0.2197, 0.5026, 0.4436], ["O", 0.1833, 0.8871, 0.6006], ["O", 0.0773, 0.2394, 0.7691], ["O", 0.1002, 0.0257, 0.326], ["O", 0.6532, 0.7734, 0.3989], ["Ge", 0.9646, 0.1405, 0.4296], ["Ge", 0.5069, 0.7495, 0.7092], ["O", 0.6457, 0.9364, 0.9036], ["Hf", 0.3853, 0.0113, 0.5789], ["O", 0.382, 0.7609, 0.4243], ["O", 0.1978, 0.8216, 0.7071], ["O", 0.8107, 0.7126, 0.4496], ["O", 0.7281, 0.8983, 0.5765], ["O", 0.9784, 0.5989, 0.567], ["O", 0.2932, 0.9886, 0.871], ["Ge", 0.4517, 0.4691, 0.4956], ["Hf", 0.9991, 0.8061, 0.7363], ["O", 0.5032, 0.9548, 0.5612], ["Hf", 0.024, 0.8398, 0.2954], ["O", 0.8177, 0.9966, 0.3231], ["O", 0.0063, 0.1755, 0.3699], ["O", 0.5531, 0.6693, 0.2927], ["O", 0.8811, 0.8475, 0.3289], ["O", 0.3787, 0.8631, 0.8034], ["O", 0.9307, 0.9765, 0.4125], ["O", 0.4972, 0.0316, 0.2642], ["O", 0.7251, 0.1506, 0.7432], ["O", 0.5582, 0.3404, 0.622], ["Ge", 0.7235, 0.0406, 0.8573], ["Hf", 0.7091, 0.2697, 0.7866], ["O", 0.2303, 0.6512, 0.5238], ["O", 0.8991, 0.6067, 0.8297], ["Ge", 0.864, 0.7291, 0.8336], ["Ge", 0.5308, 0.3525, 0.2993], ["O", 0.7271, 0.3959, 0.7397], ["Ge", 0.2158, 0.9575, 0.4799], ["O", 0.0916, 0.2057, 0.4675], ["Ge", 0.4089, 0.1087, 0.2533], ["Ge", 0.4148, 0.5358, 0.3104], ["O", 0.8357, 0.1547, 0.4461], ["Hf", 0.4298, 0.0279, 0.8279], ["O", 0.7235, 0.1632, 0.3578], ["O", 0.7381, 0.3861, 0.5513], ["O", 0.7784, 0.1464, 0.2594], ["O", 0.2249, 0.692, 0.6245], ["O", 0.1314, 0.1509, 0.6807], ["O", 0.8097, 0.4807, 0.6436], ["O", 0.349, 0.124, 0.3068], ["O", 0.5377, 0.6088, 0.4646], ["Hf", 0.2269, 0.7525, 0.7694], ["Hf", 0.1553, 0.7207, 0.5674], ["O", 0.0734, 0.3894, 0.5213], ["Ge", 0.784, 0.5617, 0.3275], ["Ge", 0.7041, 0.1497, 0.4194], ["O", 0.8436, 0.7713, 0.7741], ["Ge", 0.0088, 0.2989, 0.5716], ["O", 0.5723, 0.0073, 0.4364], ["O", 0.6347, 0.8886, 0.735], ["O", 0.2153, 0.1153, 0.4075], ["O", 0.3363, 0.7665, 0.2791], ["Ge", 0.5785, 0.3322, 0.5614], ["O", 0.7018, 0.6289, 0.3573], ["Ge", 0.6607, 0.377, 0.3993], ["O", 0.9286, 0.3591, 0.6023], ["Hf", 0.5934, 0.9137, 0.6091], ["O", 0.01, 0.8889, 0.676], ["O", 0.8881, 0.0518, 0.7102], ["Ge", 0.3006, 0.6081, 0.3994], ["O", 0.2988, 0.0235, 0.2116], ["O", 0.9239, 0.6546, 0.2994], ["O", 0.1088, 0.3672, 0.8466], ["O", 0.9479, 0.41, 0.7055], ["Ge", 0.1937, 0.3136, 0.6603], ["O", 0.1777, 0.1459, 0.8541], ["O", 0.5448, 0.2951, 0.3555], ["Ge", 0.838, 0.4857, 0.8719], ["O", 0.7191, 0.3492, 0.849], ["Hf", 0.0585, 0.4018, 0.7515], ["Ge", 0.2315, 0.2002, 0.4578], ["O", 0.4398, 0.2076, 0.7028], ["O", 0.4143, 0.3948, 0.3036], ["Ge", 0.9656, 0.0203, 0.3489], ["O", 0.7857, 0.5455, 0.9172], ["O", 0.0648, 0.9994, 0.7651], ["O", 0.7099, 0.6838, 0.8491], ["Ge", 0.8637, 0.4554, 0.5911], ["O", 0.519, 0.2674, 0.2475], ["Ge", 0.6577, 0.6351, 0.4232], ["O", 0.5189, 0.2084, 0.7935], ["O", 0.6979, 0.0428, 0.6537], ["O", 0.0568, 0.9001, 0.2311], ["O", 0.6235, 0.4732, 0.4318], ["Ge", 0.9551, 0.3277, 0.8577], ["O", 0.3611, 0.7528, 0.7143], ["Ge", 0.2216, 0.5133, 0.5058], ["Ge", 0.4211, 0.9139, 0.4154], ["O", 0.2675, 0.892, 0.5217], ["Hf", 0.2248, 0.3038, 0.8258], ["H", 0.0235, 0.9115, 0.202], ["H", 0.7142, 0.1546, 0.2426], ["H", 0.0247, 0.5916, 0.2812], ["H", 0.2097, 0.9882, 0.2208], ["H", 0.5958, 0.8543, 0.888], ["H", 0.4558, 0.4665, 0.8594], ["H", 0.4517, 0.6492, 0.8456], ["H", 0.7264, 0.568, 0.904]]}, "definitions": "The barrier for holes is the channel's valence edge less the insulator's, and that for electrons is the insulator's conduction edge less the channel's. By our own rule, the glass's valence edge passes over one filled level for every 20 anions, which in oxides usually puts it 0.2 to 0.7 eV under the highest, and with nitrogen can put it further. Its conduction edge passes over up to as many empty levels that are spread over fewer than ten atoms.", "run_times": ["r²SCAN and HSE06 on the channel in our DFT code, 2 runs (3 to 12 atoms): 17 to 235 s each on 16 vCPUs (AMD EPYC, Intel Xeon).", "melt, quench and vibrations of the glass with PET-MAD, 6 runs (111 atoms): 2,242 to 2,909 s each on 4 vCPUs (AMD EPYC).", "r²SCAN relaxation of the glass in our DFT code, 6 runs (111 atoms): 162 to 898 s each on 16 vCPUs (AMD EPYC).", "levels of the glass in our DFT code, once with HSE06 and twice with dielectric-dependent PBE0, 6 runs (111 atoms): 508 to 974 s each on 16 vCPUs (AMD EPYC).", "melt and quench of the film with PET-MAD, 16 runs (162 atoms): 1,627 to 1,963 s each on 4 vCPUs (AMD EPYC, Intel Xeon).", "relaxation of the sheet on the film with PET-MAD and D3, 16 runs (198 atoms): 439 to 811 s each on 4 vCPUs (AMD EPYC, Intel Xeon).", "r²SCAN+rVV10 relaxation of the stack in our DFT code, 16 runs (198 atoms): 137 to 409 s each on 16 vCPUs (AMD EPYC)."]}